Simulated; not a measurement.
{"formula": "W3MnB3", "space_group": "Cmcm", "property": "magnetocrystalline anisotropy and orbital moments", "method": {"name": "r²SCAN with spin–orbit coupling, in the projected form, by second variation, summed by tetrahedra, without the spins' canting", "program": "dft", "known_error": "On 20 ferromagnetic metals in our tests, given their measured structures and orders, it had the measured easy direction for 16 and the anisotropy constant within a factor of two for 10, but another order can reverse its sign. r²SCAN has no unique form for spins that can tilt. On 60 random magnets with small cells, in the DFT code but with smearing, older PAW data and coarser k-meshes, the spin–orbit part in its multicollinear form, which we trust less, differed from the projected form's by a median of 21%, and had the other sign for 6."}, "notes": ["The anisotropy field is 2K/M, the magnetic hardness is √(K/μ₀M²), and the bound on the energy product is for a coercivity as large as that field.", "With so heavy an element, second variation can be a third off a self-consistent result.", "The anisotropy is for 0 K, and includes the dipolar energy. We haven't tested the orbital moments against measurements.", "An element's sites are numbered as they come in the structure.", "The remaining notes are on the crystal's structure and ground state.", "A non-collinear magnetic order, of which none was calculated, may be lower.", "r²SCAN can give a metal moments that are too large, or that the real one lacks, and can choose the wrong order."], "caution": "The crystal's structure or ground state is in some doubt; see the notes after the results.", "values": {"anisotropy_constant_MJ_per_m3": 8.79, "anisotropy_energy_meV_per_magnetic_atom": 4.0, "easy_axis": "a", "direction_is_clear_of_the_k_point_error": true, "anisotropy_field_T": 75, "magnetic_hardness_parameter": 11.23, "bound_on_the_energy_product_kJ_per_m3": 17, "spin_magnetisation_T": 0.3, "orbital_moments_μB": {"spins along a": {"W1": 0.012, "W2": 0.021, "Mn": 0.128}, "spins along b": {"W1": -0.008, "W2": 0.006, "Mn": 0.082}}}, "structure": {"cell": {"a": 3.154, "b": 8.494, "c": 10.918}, "sites": [["W", "4c", 0, 0.0057, 0.25], ["W", "8f", 0, 0.294, 0.1077], ["Mn", "4a", 0, 0, 0], ["B", "4c", 0, 0.7138, 0.25], ["B", "8f", 0, 0.4073, 0.607]], "relaxed_in": "r²SCAN", "starting_structure": "a calculated one, made by putting other elements into a structure from the Materials Project or the Crystallography Open Database and relaxing it with the learned potential PET-OMat"}, "ground_state": {"method": "r²SCAN", "program": "dft", "energy_above_hull_meV_per_atom": 34, "magnetic_order": "ferromagnetic", "kind_of_order_is_decided_in_this_method": false}, "notes_on_the_results": {"notes": ["Spin–orbit coupling is added to the collinear state by second variation. In r²SCAN the spin moments within atomic spheres are W1 −0.03, Mn 1.84 μB.", "The easiest direction is a. Spins along b cost 4.01 meV per magnetic atom more, and along c, the hardest, 4.04. The barrier between the first two is K = 8.79 MJ/m³, to within about 0.38 from the k-points and how they are summed.", "In meV per magnetic atom, the energy along b less that along a is made of +3.66 from spin–orbit coupling in second variation with smearing, +0.34 from removing the smearing and +0.01 from the dipolar fields between the atoms (without a sample's shape). Half the change in each element's spin–orbit energy is W +3.71, Mn −0.43, B +0.00. That splits what two elements cause together equally between them, and would add up to the first part if second order were exact.", "Orbital moments are means over a site's atoms, projected on orthogonalised (Löwdin) atomic orbitals, in second variation, and positive where parallel to the atom's spin.", "The dipolar part is summed over the spin density of the run without spin–orbit coupling. It leaves out each atom's field on itself, taking an atom to be all the points that lie nearest to it.", "In its projected form, r²SCAN sees the spin density only along the direction that is being tested, so a tilt of the spins away from that direction has no exchange field. Symmetry lets the spins cant when they lie along some of these directions. The projected form leaves out the energy of that canting, which can exceed the whole anisotropy, and reverse its sign.", "The finest k-mesh has 2,592 points. The directions' energies are summed on it by tetrahedra, which have no smearing but converge more slowly with the k-mesh. The density, the spin and orbital moments and the elements' shares have a Gaussian smearing of 0.1 eV. The PAW data and the cutoff, of 528 eV, are the defaults of the DFT code.", "The remaining notes are on the crystal's structure and ground state.", "The magnetic order is undecided, since the lowest states are too close to rank with confidence."]}, "run_times": {"this_property": ["r²SCAN single point (14 atoms, 324 k-points, spin-polarised): 68 s on 4 vCPUs (Intel Xeon).", "NumPy and SciPy, dipolar sum over the spin density: 15 s on 4 vCPUs (Intel Xeon).", "r²SCAN single point with force-theorem magnetic anisotropy, continued from the converged state (14 atoms, 324 k-points, 2,592-point k-mesh for the non-self-consistent bands, spin-polarised): 12 min on 4 vCPUs (Intel Xeon).", "Together these used 54 vCPU-minutes."]}}